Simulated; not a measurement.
{"property": "binding of a point defect to a dislocation", "host": "AlN", "host_structure": "wurtzite", "dislocation": "threading edge (a-type) dislocation", "burgers_vector": "1/3⟨11-20⟩, 3.11 Å long", "line": "[0001]", "glide_plane": "{1-100}", "form": "4 ring (rings as seen along the line)", "defect": "H in place of N", "series": ["Substitutes for N, and its vacancy, at the threading edge (a-type) dislocation (4 ring) in AlN, by defect", "H in place of N at the dislocations of AlN, by dislocation"], "definition": "The defect's energy in the perfect crystal less that at its best place found at the core, each over the same cell without it, so that a positive value means attraction. The defect is defined by the atoms added and removed, and may take any shape. The main value has the Fermi level at the middle of each method's own gap, and on each side the charge that HSE06 makes stable there, among those found. The cores' own bands keep their filling.", "cell": "A periodic cell of 680 atoms, 10.0 Å long along the line, has two straight dislocations of opposite sign. Each lies 18 Å from the nearest other, and the cell was strained to cancel its mean stress, except along the line. One dislocation takes the defect.", "method": "Plane-wave PAW DFT in our DFT code, at 0 K, with no vibrations or spin–orbit coupling. Every run has a cutoff of 330 eV (the middle of its fade, and below the program's default for many elements) and Gaussian smearing of 0.01 eV. r²SCAN relaxed the structures, at its own lattice. The values in HSE06 and a dielectric-dependent r²SCAN hybrid (23.6% exact exchange, which is 1/ε∞ in r²SCAN) are single points on those. Each supercell's energy follows our DFT code's search for lower electronic states, magnetic ones included. The reference is a perfect supercell of 672 atoms with the same length along the line. Forces are under 0.02 eV/Å, at the k-point (¼, ¼, ¼). Charged cells have Kumagai and Oba's correction, with r²SCAN's static permittivity (a mean of 8.2), and the two cells are aligned by the potential at the atoms farthest from the cores. A charge counts only where our own test finds its carriers bound to the defect, and not spread through the cell or along a core. A carrier that only a hybrid's own relaxation would trap is missed.", "search": "At the core the learned potential PET-MAD made 62 relaxations, from unlike sites and from random leaps. At each charge of the main search another learned potential relaxed 42 starts. DFT relaxed 26 structures: the lowest of those and some sites picked for their strain or bonding, and at other charges its own lowest and some with a bond opened. The perfect crystal was searched likewise, with 16 in DFT.", "known_errors": "This kind of calculation missed its small check against measurements. In Si, r²SCAN binds neutral O 44% and neutral B 90% more strongly than measured, and neutral Au 53% more weakly, though measurements average over sites. A weaker check of sites, mostly against images of nitride alloys, passed with 9 of 10: in eight cases in GaN, AlN and diamond (four from one experiment) r²SCAN puts the solute on the observed side of the core, as its size alone would, and in GaN it picks the dislocation that gathers more Al, but not the one that gathers more Mg. Binding energies in other hosts, and the charge levels, are unchecked. In 15 repeats, a cell with 1.8 times the atoms changed r²SCAN's binding by 0.025 eV (3%) on average, and by up to 0.08 eV (20%) for a charged dopant in GaAs. In 5, a longer line changed it by 0.016 eV (1%) on average. In 29 random cases, two searches from different seeds, one twice as wide and neither with exchanges of atoms, gave main values within 0.05 eV in 25. For a vacancy and an interstitial in SiC they differed by 0.6 and 0.7 eV (19 and 66%). In 6 cases the energy at some charge differed by over 0.1 eV, so the other charges and the levels are less sure. On 67 bindings in 14 semiconductors, r²SCAN in VASP differed by 0.024 eV (2%) on average, and at most by 0.18 eV (43%), for Cu in InP. That leaves out five in which VASP ended in another spin state, and those in which it gave no value. In 58 tests of r²SCAN, PBEsol and RPBE on small cells, these settings gave forces within 0.5% of those at 600 eV with the default cores.", "doubts": ["Some of these results are doubtful; see the notes after them."], "charge": {"at_the_core": 2, "in_the_perfect_crystal": 2}, "binding_energy_eV": {"r²SCAN": 3.62, "HSE06": 3.57, "dielectric-dependent r²SCAN hybrid": 3.73}, "agreement": "All find attraction. They span 0.16 eV, or 4% of their mean size.", "by_charge": {"+2": {"r²SCAN at the core": "2 Al at 1.64–1.65 Å, 0.0 μB", "r²SCAN in the perfect crystal": "3 Al at 2.02–2.03 Å, 0.0 μB", "binding_eV": {"r²SCAN": 3.62, "HSE06": 3.57}}, "+1": {"r²SCAN at the core": "2 Al at 1.66 Å, 1.0 μB", "r²SCAN in the perfect crystal": "2 Al at 1.76–1.77 Å, 1.0 μB", "binding_eV": {"r²SCAN": 3.83}}, "0": {"r²SCAN at the core": "2 Al at 1.63–1.66 Å, 0.0 μB", "r²SCAN in the perfect crystal": "2 Al at 1.63 Å, 0.0 μB", "binding_eV": {"r²SCAN": 4.1, "HSE06": 4.07}}, "−1": {"r²SCAN at the core": "2 Al at 1.65–1.67 Å, 1.0 μB", "r²SCAN in the perfect crystal": "3 Al at 1.63–1.99 Å, 1.0 μB", "binding_eV": {"r²SCAN": 5.8, "HSE06": 5.74}}, "−2": {"r²SCAN at the core": "2 Al at 1.65–1.66 Å, 0.0 μB", "r²SCAN in the perfect crystal": "3 Al at 1.63–1.93 Å, 0.0 μB", "binding_eV": {"r²SCAN": 7.32, "HSE06": 7.3}}}, "charge_levels": {"about": "Transitions between the charges that count, in eV above the perfect crystal's valence edge, so with no shallow, hydrogen-like ones. HSE06 has only the charges that r²SCAN makes stable in or near its gap, at the core or in the crystal. The core's are given only within the window in which the clean core stays neutral, as judged by the clean array's bands and by opening a bond to trap two carriers, with like trials of one. Here it's narrowed by a deeper trap, which separate runs found by relaxing a guest's charged form without the guest.", "r²SCAN": {"crystal's_gap": 4.91, "in_the_perfect_crystal": {"+2/0": 2.6, "0/−1": 4.14, "−1/−2": 4.74}, "window": [0.56, 3.09], "at_the_core": {"+2/0": 2.35, "0/−1": 2.44}, "binding_eV_with_the_Fermi_level_at_the_window's_ends": [3.62, 4.75]}, "HSE06": {"crystal's_gap": 5.59, "in_the_perfect_crystal": {"+2/0": 3.15, "0/−1": 4.75, "−1/−2": 5.24}, "window": [0.63, 3.72], "at_the_core": {"+2/0": 2.9, "0/−1": 3.08, "−1/−2": 3.67}, "binding_eV_with_the_Fermi_level_at_the_window's_ends": [3.57, 4.75]}}, "by_place": {"about": "r²SCAN's binding at each unlike place that it relaxed, with the charge 0 there and in the perfect crystal. It leaves out 2 where the defect didn't hold that charge or the other dislocation changed, which may be lower.", "columns": ["x from the core's middle (Å)", "y", "the clean site's volume (% over the crystal's)", "nearest atoms", "binding (eV)"], "rows": [[1.4, 0.1, -3.2, "2 Al at 1.63–1.66 Å", 4.1], [1.4, -1.6, -3.2, "2 Al at 1.65 Å", 4.05], [-1.4, 0.1, -3.1, "2 Al at 1.63–1.66 Å", 3.88], [-1.2, 0.3, 16.3, "2 Al at 1.69–1.71 Å", 3.56], [-2.4, 1.6, 10.7, "2 Al at 1.79–1.82 Å", 2.65], [11.6, -0.2, -0.8, "3 Al at 1.62–2.00 Å", 0.14, "between the dislocations"]]}, "structures_in_r²SCAN": {"about": "Of the main states. Atoms are given in Å from the guest, with z along the line, and at the core y normal to {1-100}. The crystal's nearest neighbours are 1.89 Å apart. A Löwdin charge depends on its basis, and suits only a comparison of the two places.", "clean_core": {"period_ang": 4.98, "in_4.98_ang_of_line": {"rings_of_3_4_5_or_7_atoms": {"4": 2}, "atoms_without_their_four_usual_neighbours": {"Al bonded to 5 N": 1, "N bonded to 5 Al": 1}}, "shortest_and_longest_bonds_ang": {"Al–N": [1.82, 2.23]}, "least_and_greatest_bond_angle_deg": [71, 149]}, "at_the_core": {"ang_from_the_core's_middle": 2.3, "side": "the extra half-plane's (compressed)", "clean_site's_Voronoi_volume_percent_over_the_crystal's": -3.2, "clean_site's_neighbours": {"Al": 4}, "electron's_potential_energy_at_the_clean_site_over_the_far_atoms'_eV": 0.51, "nearest_atoms": "2 Al at 1.64–1.65 Å", "ang_off_its_site": 0.48, "host_atoms_that_moved_over_0.3_bonds": 1, "Lowdin_charge_e": -0.19, "moment_added_to_the_cell_muB": 0.0, "charge_correction_eV": 0.22, "atoms": ["H 0.00 0.00 0.00", "Al 1.40 -0.71 0.50", "Al -1.36 -0.79 0.49", "N -2.50 0.48 -0.16", "N 2.54 0.54 -0.15", "N 1.42 -2.40 -0.18", "N 1.39 -0.68 2.35", "N -1.38 -0.77 2.34", "N -1.42 -2.47 -0.19", "Al -1.83 2.22 0.43", "N 0.07 2.95 -0.11", "Al -0.13 0.41 -3.02", "Al 1.98 2.28 0.43", "N 1.34 -0.64 -2.69", "Al -0.03 0.06 3.18", "N -1.42 -0.84 -2.75", "Al -2.53 0.39 -2.03", "Al 2.57 0.52 -2.04"]}, "in_the_perfect_crystal": {"nearest_atoms": "3 Al at 2.02–2.03 Å", "ang_off_its_site": 0.21, "host_atoms_that_moved_over_0.3_bonds": 0, "Lowdin_charge_e": -0.23, "moment_added_to_the_cell_muB": 0.0, "charge_correction_eV": 0.26, "atoms": ["H 0.00 0.00 0.00", "Al -1.70 0.98 0.48", "Al 0.00 -1.97 0.48", "Al 1.71 0.98 0.48", "Al 0.00 0.00 -2.65", "N -1.54 0.89 2.32", "N 0.00 -1.78 2.32", "N 1.54 0.89 2.32", "Al 0.00 0.00 2.94", "N -3.09 0.00 -0.20", "N -1.55 -2.68 -0.20", "N -1.54 2.68 -0.20", "N 1.55 -2.68 -0.20", "N 1.54 2.68 -0.20", "N 3.09 0.00 -0.20", "N 0.00 -1.82 -2.70", "N -1.57 0.91 -2.70", "N 1.57 0.91 -2.70"]}}, "notes_on_the_results": {"doubts": ["With the guest replaced by N again, with or without one displaced atom put back on its site, the dislocation relaxed up to 0.46 eV below the clean cell in r²SCAN. In every method such a fall is taken off the binding of each state whose core has changed in that way, which the main one's hasn't. A state that is only about halfway there is unsure by the whole fall, and a level includes any difference between its two charges' falls."]}, "run_times": ["r²SCAN relaxation of the host alone in the dipole's cell, with a search for lower electronic states, in our DFT code (680 atoms): 462 s on 16 vCPUs (AMD EPYC).", "a search of a defect's sites and shapes, with the learned potential PET-MAD, 2 runs (672 to 680 atoms): 352 to 374 s each on 16 vCPUs (AMD EPYC, Intel Xeon).", "r²SCAN relaxation of the defect in the dipole's cell, with a search for lower electronic states, in our DFT code, 26 runs (680 atoms): 25 to 92 s each on one H100.", "relaxations with a learned potential, and not DFT, 10 runs (672 to 680 atoms): 9 to 40 s each on one shared H100.", "r²SCAN relaxation of the host after the guest has left, in the dipole's cell, with a search for lower electronic states, in our DFT code, 12 runs (680 atoms): 25 to 36 s each on one H100.", "HSE06 single point of the defect in the dipole's cell, with a search for lower electronic states, in our DFT code, 4 runs (680 atoms): 39 to 41 s each on one H100.", "HSE06 single point of the host alone in the dipole's cell, with a search for lower electronic states, in our DFT code (680 atoms): 38 s on one H200.", "r²SCAN relaxation of carriers that the clean core traps, in the dipole's cell, with a search for lower electronic states, in our DFT code, 4 runs (680 atoms): 784 to 5,592 s each on 16 vCPUs (AMD EPYC, Intel Xeon).", "r²SCAN relaxation of the host after the guest has left, in the dipole's cell, with a search for lower electronic states, in our DFT code (680 atoms): 2,333 s on 16 vCPUs (Intel Xeon).", "HSE06 single point of carriers that the clean core traps, in the dipole's cell, with a search for lower electronic states, in our DFT code (680 atoms): 1,411 s on 32 vCPUs (Intel Xeon).", "HSE06 single point of the host after the guest has left, in the dipole's cell, with a search for lower electronic states, in our DFT code (680 atoms): 1,830 s on 32 vCPUs (Intel Xeon).", "dielectric-dependent r²SCAN hybrid single point of the defect in the dipole's cell, with a search for lower electronic states, in our DFT code (680 atoms): 55 s on one H100.", "dielectric-dependent r²SCAN hybrid single point of the host alone in the dipole's cell, with a search for lower electronic states, in our DFT code (680 atoms): 60 s on one H200.", "r²SCAN relaxation of the host alone in the perfect supercell, with a search for lower electronic states, in our DFT code (672 atoms): 371 s on 16 vCPUs (AMD EPYC).", "r²SCAN relaxation of the defect in the perfect supercell, with a search for lower electronic states, in our DFT code, 16 runs (672 atoms): 25 to 76 s each on one H100.", "HSE06 single point of the defect in the perfect supercell, with a search for lower electronic states, in our DFT code, 4 runs (672 atoms): 39 to 58 s each on one H100.", "HSE06 single point of the host alone in the perfect supercell, with a search for lower electronic states, in our DFT code (672 atoms): 45 s on one H200.", "dielectric-dependent r²SCAN hybrid single point of the defect in the perfect supercell, with a search for lower electronic states, in our DFT code (672 atoms): 52 s on one H100.", "dielectric-dependent r²SCAN hybrid single point of the host alone in the perfect supercell, with a search for lower electronic states, in our DFT code (672 atoms): 54 s on one H200."]}